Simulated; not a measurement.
{"formula": "Rb2NaCeCl6", "space_group": "Fm-3m", "property": "magnetic ground state among collinear orders", "method": {"name": "r²SCAN+U (U = 1 eV on Ce)", "program": "dft", "known_error": "On oxides and halides of Ce and uranium we have tested it on only two measured magnets, which are too few to give its error."}, "notes": ["The moments are spins alone, and a site's is that within a sphere whose radius is about 0.4 of its atom's shortest bond.", "The electrons with a U may settle in several states, and this is the lowest that a search found in this cell. The moment on Ce is the spin alone, without the orbital moment, which opposes the spin and is usually larger.", "In our tests on UO₂, CeO₂ and CeF₃, the gap in r²SCAN+U was about 1 to 3 eV too narrow (against the measured gaps in Chen and Kaltsoyannis, J. Phys. Chem. C 126, 11426, 2022; Lukens et al., Chemical Science, 2023; and Itoh et al., Journal of Luminescence, 2009)."], "caution": "Some of these results are doubtful; see the notes after them.", "structure": {"cell": {"a": 10.87}, "sites": [["Rb", "8c", 0.25, 0.25, 0.25], ["Na", "4a", 0, 0, 0], ["Ce", "4b", 0.5, 0.5, 0.5], ["Cl", "24e", 0.2486, 0, 0]], "relaxed_in": "r²SCAN+U (U = 1 eV on Ce)", "starting_structure": "a calculated one from the Materials Project"}, "values": {"magnetic_order": "ferromagnetic", "kind_of_order_is_decided_in_this_method": false, "net_moment_μB_per_formula_unit": 1.0, "magnetisation_T": 0.036, "site_moments_μB": {"Ce": 0.99}, "list_of_orders": [{"order": "parallel spins", "energy_meV_per_magnetic_atom": 0}, {"order": "spins opposed in 2/3 of the Ce–Ce pairs at 7.69 Å", "energy_meV_per_magnetic_atom": 0.0}, {"order": "spins opposed in half of the Ce–Ce pairs at 7.69 Å", "energy_meV_per_magnetic_atom": 0.0}, {"order": "no moments", "energy_meV_per_magnetic_atom": 976}]}, "ground_state": {"method": "r²SCAN+U", "program": "dft", "energy_above_hull_meV_per_atom": 46}, "notes_on_the_results": {"notes": ["By their coarse meshes of k-points, the list's energies can be several meV off.", "The magnetic order is undecided, since the lowest states are too close to rank with confidence. One of them has opposed spins and no net moment, and the values are for another. The spins lie 7.7 Å or more apart and hardly couple, so they would be paramagnetic at all but the lowest temperatures.", "This is the lowest state found from four collinear starts. The list's distances and energies, per Ce, are from rougher runs with fewer k-points, on the structure relaxed from parallel spins. With the full k-points, and relaxed only where that promised a gain, the best other state lies within 0.1 meV per Ce of it. In the list, the state at +976 is a metal."]}}